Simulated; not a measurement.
{"formula": "SO2Cl2", "space_group": "Fdd2", "property": "Bader charges", "method": {"name": "r²SCAN+rVV10, with Bader's analysis of the density", "program": "our DFT code", "known_error": "In our tests on over 100 crystals, our DFT code's and VASP's mean charges of an element differed by 0.01 e in the median, and by about 0.3 e at most, in perchlorates, where our DFT code's match a calculation with all the electrons."}, "notes": ["A Bader charge is not an oxidation state: in a salt it's usually smaller, and in an alloy it also counts how the atoms share the space.", "Our own script averages the atoms' charges, and gives any maximum of the density on a bond between two like atoms of a non-metal or metalloid to those atoms.", "The remaining notes are on the crystal's structure and ground state.", "In a crystal of molecules, the gap in r²SCAN+rVV10 was typically 35 to 45% narrower than by G₀W₀ in our tests."], "structure": {"cell": {"a": 9.99, "b": 14.542, "c": 5.701}, "sites": [["S", "8a", 0, 0, 0], ["Cl", "16b", 0.1077, 0.206, 0.4736], ["O", "16b", 0.0512, 0.0781, 0.8792]], "relaxed_in": "r²SCAN+rVV10", "starting_structure": "a calculated one from the Materials Project"}, "values": {"mean_charges_e": {"S": 2.93, "Cl": -0.17, "O": -1.29}, "mean_basin_volumes_Å3": {"S": 6.6, "Cl": 29.5, "O": 18.6}}, "ground_state": {"method": "r²SCAN+rVV10", "program": "our DFT code", "energy_above_hull_meV_per_atom": 0, "magnetic_order": "none"}, "run_times": {"this_property": ["Our DFT code, r²SCAN+rVV10 single point with Bader charges (10 atoms, 240 k-points): 33 s on 4 vCPUs (AMD EPYC)."]}}